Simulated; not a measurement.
{"formula": "Zr2Pt2SnGe", "space_group": "Pm", "property": "orbital make-up of the electronic states", "method": {"name": "r²SCAN, with Löwdin's projections of the states", "program": "our DFT code", "known_error": "In our tests on 61 crystals, our DFT code and VASP agreed within 0.05 eV on a centre and 1 point on a share nine times in ten, but another choice of orbitals often changes a share by 10 to 60% of itself, and typically moves a centre by 0.1 eV, or by 0.3 for an early metal's d and 0.7 for a metal's p."}, "notes": ["Our DFT code projects the states on free atoms' orbitals, made orthogonal by Löwdin's method, and our own script averages over energy, so counts and shares are approximate.", "A shell's centre is the mean energy of the middle 80% of its filled states, over all its element's atoms, and its marks are the means around their 10% and 90% points. Its count includes its share of the bonds, so a formally empty shell has one too.", "Energies are from the valence-band top, and states are counted down to −12 eV, or −17 for Zr 4d, Sn 5s, Sn 5p, Ge 4s and Ge 4p. A shell may have gaps between its marks, so its centre is a mean and needn't be a level. Weight in a distant band can pull a mark far out, and the centre too.", "The shares of the highest filled and the lowest empty state are means over any states that are degenerate with them. Those within 0.3 eV can differ, since a flatter band nearby can outweigh that state.", "The rest of the states lies in shells that aren't named, such as most elements' outer s, or in no orbital, as between the atoms. Most metals' empty p shells aren't projected on, so their neighbours' counts and shares take in part of that weight.", "These states are calculated without spin–orbit coupling, which would split Pt 5d and Sn 5p.", "The remaining notes are on the crystal's structure and ground state.", "In an intermetallic compound, boride, carbide or silicide of a transition metal, the gap in r²SCAN can be too wide as well as too narrow.", "With spin–orbit coupling a gap in r²SCAN is usually too narrow, so it needn't be nearer the real one than the gap without."], "caution": "The crystal's structure or ground state is in some doubt; see the notes after the results.", "values": {"filled_shells": {"Zr 4d": {"electrons_per_atom": 2.9, "centre_eV": -2.29, "lower_mark_eV": -5.7, "upper_mark_eV": -0.4}, "Pt 5d": {"electrons_per_atom": 8.8, "centre_eV": -3.91, "lower_mark_eV": -5.0, "upper_mark_eV": -2.5}, "Sn 5s": {"electrons_per_atom": 1.4, "centre_eV": -7.66, "lower_mark_eV": -8.9, "upper_mark_eV": -2.6}, "Sn 5p": {"electrons_per_atom": 3.0, "centre_eV": -2.68, "lower_mark_eV": -5.3, "upper_mark_eV": -0.6}, "Ge 4s": {"electrons_per_atom": 1.5, "centre_eV": -8.54, "lower_mark_eV": -9.6, "upper_mark_eV": -3.2}, "Ge 4p": {"electrons_per_atom": 3.1, "centre_eV": -2.7, "lower_mark_eV": -5.3, "upper_mark_eV": -0.7}}, "shares_within_0.3_eV_of_the_valence_band_top_percent": {"Zr 4d": 76, "Sn 5p": 10, "Ge 4p": 5, "Pt 5d": 3, "the rest": 6}, "shares_within_0.3_eV_of_the_conduction_band_bottom_percent": {"Zr 4d": 51, "Pt 5d": 24, "Ge 4p": 11, "Sn 5p": 11, "the rest": 3}, "shares_of_the_highest_filled_state_percent": {"Zr 4d": 86, "Sn 5p": 5, "Ge 4p": 1, "Pt 5d": 1, "the rest": 7}, "shares_of_the_lowest_empty_state_percent": {"Zr 4d": 48, "Pt 5d": 27, "Sn 5p": 11, "Ge 4p": 11, "the rest": 2}}, "structure": {"cell": {"a": 10.871, "b": 4.439, "c": 10.874, "beta": 109.5}, "sites": [["Zr", "1a", 0, 0, 0], ["Zr", "1a", 0.2441, 0, 0.7518], ["Zr", "1a", 0.4936, 0, 0.4896], ["Zr", "1a", 0.7492, 0, 0.2475], ["Zr", "1b", 0.1213, 0.5, 0.3671], ["Zr", "1b", 0.3699, 0.5, 0.1227], ["Zr", "1b", 0.6267, 0.5, 0.8768], ["Zr", "1b", 0.8688, 0.5, 0.6216], ["Pt", "1a", 0.244, 0, 0.9993], ["Pt", "1a", 0.497, 0, 0.7473], ["Pt", "1a", 0.741, 0, 0.4919], ["Pt", "1a", 0.9981, 0, 0.2439], ["Pt", "1b", 0.1202, 0.5, 0.627], ["Pt", "1b", 0.3697, 0.5, 0.3662], ["Pt", "1b", 0.627, 0.5, 0.1278], ["Pt", "1b", 0.8777, 0.5, 0.8773], ["Sn", "1a", 0.4976, 0, 0.9989], ["Sn", "1a", 0.747, 0, 0.7472], ["Sn", "1a", 0.9967, 0, 0.4972], ["Sn", "1b", 0.371, 0.5, 0.6219], ["Ge", "1a", 0.246, 0, 0.2456], ["Ge", "1b", 0.121, 0.5, 0.8736], ["Ge", "1b", 0.6211, 0.5, 0.3703], ["Ge", "1b", 0.8735, 0.5, 0.1226]], "relaxed_in": "r²SCAN", "starting_structure": "a calculated one from the Open Quantum Materials Database"}, "ground_state": {"method": "r²SCAN", "program": "our DFT code", "energy_above_hull_meV_per_atom": 14, "magnetic_order": "none"}, "notes_on_the_results": {"notes": ["The remaining notes are on the crystal's structure and ground state.", "The ground state's band edges weren't searched for again with spin–orbit coupling, so its gap with that may be too wide."]}, "run_times": {"this_property": ["Our DFT code, r²SCAN single point with density of states (24 atoms, 54 k-points, 468-point k-mesh for the density of states): 4.2 min on 16 vCPUs (AMD EPYC)."]}}